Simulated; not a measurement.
{"formula": "FrEuZnTe3", "space_group": "Cmcm", "property": "relaxed structure and formation energy", "method": {"name": "r²SCAN+rVV10", "program": "our DFT code", "known_error": "On compounds with a large volume per atom in our tests, it missed measured formation enthalpies by 0.06 eV per atom and volumes by 1.7% on average."}, "notes": ["DFT took every step of the relaxation. No distortion of lower symmetry was looked for, except any that an order of spins or orbitals brings, so the crystal may be unstable against one.", "The values with spin–orbit coupling rest on a further run, with no atom moved and the spins started along c. All the others leave it out. In our tests on six compounds, our DFT code and VASP differed by 0.01 eV per atom on average in the coupling's effect on the formation energy.", "The hull is built from a list of measured and predicted phases of these elements, in the same method. Most of those were relaxed by a learned potential and then loosely by DFT, which in a few left the potential's cell as it was.", "The states at the Fermi level are averaged over about 0.1 eV.", "A label such as Te1 counts that element's sites, in the structure's order.", "Our list of phases has no other structure of this formula, so none was compared.", "Nearly all the compounds of Fr from which the hull is built are copies of like elements' compounds, so a missing competing phase is likelier than usual.", "r²SCAN puts Eu's filled 4f levels too high, which narrows the gap of a compound of divalent Eu or closes it, and its volume can be 5% too small.", "Francium has no stable isotope, so this crystal is radioactive."], "caution": "Some of these results are doubtful; see the notes after them.", "values": {"formation_energy_eV_per_atom": -1.167, "energy_above_hull_meV_per_atom": 30, "band_gap_eV": 0.0, "states_at_fermi_level_per_eV_per_atom": 0.52, "unenhanced_sommerfeld_coefficient_mJ_per_K2_per_mol_of_atoms": 1.22, "density_g_per_cm3": 6.04, "volume_Å3_per_atom": 37.69, "magnetic_order": "antiferromagnetic", "kind_of_order_is_decided_in_this_method": false, "net_moment_μB_per_formula_unit": 0.0, "formation_energy_with_spin_orbit_eV_per_atom": -1.177, "band_gap_with_spin_orbit_eV": 0.0, "states_at_fermi_level_with_spin_orbit_per_eV_per_atom": 0.6, "dimensions_of_bonding": 3, "is_polar": false, "nearest_neighbours_Å": {"Zn–Te": 2.64, "Eu–Te": 3.13, "Fr–Te": 3.86}, "neighbours": {"Fr": "8 Te (2 at 3.86, 4 at 3.92 and 2 at 4.23 Å)", "Eu": "6 Te (2 at 3.13 and 4 at 3.16 Å) [EuTe₆ octahedron]", "Zn": "4 Te (2 at 2.64 and 2 at 2.75 Å) [ZnTe₄ tetrahedron, angles 108 to 116°]", "Te1": "2 Zn at 2.75 Å (108° apart), 2 Eu at 3.13 Å and 2 Fr at 3.86 Å", "Te2": "1 Zn at 2.64 Å, 2 Eu at 3.16 Å and 3 Fr (2 at 3.92 and 1 at 4.23 Å)"}, "shortest_distances_of_other_pairs_Å": {"Eu–Zn": 3.8}, "lowest_mixture_of_other_formulas": [{"formula": "Fr2Zn3Te4", "space_group": "Ibam", "share_of_atoms": 0.5, "formation_energy_eV_per_atom": -0.833, "structure_is_by_analogy": true}, {"formula": "EuTe", "space_group": "Fm-3m", "share_of_atoms": 0.296, "formation_energy_eV_per_atom": -1.973, "structure_is_from": "the Materials Project"}, {"formula": "FrEuTe4", "space_group": "P4/nbm", "share_of_atoms": 0.111, "formation_energy_eV_per_atom": -1.041, "structure_is_by_analogy": true}, {"formula": "Fr2Te3", "space_group": "Cmc2_1", "share_of_atoms": 0.093, "formation_energy_eV_per_atom": -0.869, "structure_is_by_analogy": true}], "energy_above_that_mixture_meV_per_atom": 30}, "structure": {"cell": {"a": 4.439, "b": 16.988, "c": 11.996}, "sites": [["Fr", "4c", 0, 0.261, 0.25], ["Eu", "4a", 0, 0, 0], ["Zn", "4c", 0, 0.5427, 0.25], ["Te", "4c", 0, 0.9471, 0.25], ["Te", "8f", 0, 0.3755, 0.5627]], "relaxed_in": "r²SCAN+rVV10", "before_relaxation": {"source": "a guess, made by putting other elements into another crystal's structure, with its cell estimated from like compounds, by learned potentials and a fit to DFT's volumes", "space_group": "Cmcm", "cell": {"a": 4.511, "b": 17.428, "c": 12.108}, "sites": [["Fr", "4c", 0, 0.2598, 0.25], ["Eu", "4a", 0, 0, 0], ["Zn", "4c", 0, 0.5364, 0.25], ["Te", "4c", 0, 0.9418, 0.25], ["Te", "8f", 0, 0.3784, 0.567]]}}, "notes_on_the_results": {"notes": ["Through its 6 Te, Eu shares edges with 2 Eu and 4 Zn, and corners with 2 Eu (Eu–Te–Eu 147°). Through its 4 Te, Zn shares edges with 4 Eu, and corners with 2 Zn (Zn–Te–Zn 108°). That count leaves out Fr.", "The formation energy is relative to bcc Fr (a calculated form, as the solid has never been made), distorted bcc Eu (antiferromagnetic in r²SCAN+rVV10), hcp Zn and trigonal Te.", "The relaxed crystal is itself among the listed phases, one built by analogy with a form of CsSmZnTe₃.", "The magnetic order is undecided, since the lowest states are too close to rank with confidence.", "r²SCAN+rVV10 can choose the wrong magnetic order in a metal."]}, "run_times": {"relaxation_and_ground_state": ["Our DFT code, r²SCAN+rVV10 single point (12 atoms, 24 k-points, spin-polarised): 4.0 min on 4 vCPUs (Intel Xeon).", "Our DFT code, r²SCAN+rVV10 single point, 9 runs (spin-polarised, light settings): from 47 s (12 atoms, 144 k-points) to 8.5 min (24 atoms, 48 k-points) on 16 vCPUs (Intel Xeon), summing to 28 min.", "Our DFT code, r²SCAN+rVV10 single point, 2 runs (24 atoms, 48 k-points, spin-polarised, light settings): 4.5 to 12 min each on 32 vCPUs (Intel Xeon).", "Our DFT code, r²SCAN+rVV10 relaxation, 3 runs (spin-polarised): from 3.0 min (12 atoms, 240 k-points, 2 steps) to 8.7 min (12 atoms, 96 k-points, 11 steps) on 16 vCPUs (Intel Xeon), summing to 17 min.", "Our DFT code, r²SCAN+rVV10 single point with band energies (24 atoms, 120 k-points, bands at 74 k-points, spin-polarised): 7.2 min on 16 vCPUs (Intel Xeon).", "Our DFT code, r²SCAN+rVV10 single point with density of states (24 atoms, 24 k-points, 192-point k-mesh for the density of states, spin-polarised): 3.5 min on 16 vCPUs (Intel Xeon).", "Our DFT code, r²SCAN+rVV10+SOC single point with density of states (24 atoms, 24 k-points, 192-point k-mesh for the density of states): 46 min on 16 vCPUs (Intel Xeon).", "Together these used 36 vCPU-hours."]}}